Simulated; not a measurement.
{"formula": "BaIrInSn", "space_group": "R3m", "property": "optical response and colour of a metal", "method": {"name": "r²SCAN", "program": "dft", "known_error": "In our tests on 21 metals, its reflectance near 633 nm missed the measured one by 4 percentage points in the median, but by 19 to 28 in copper, TiN and AuAl₂, and in an earlier test by 38 in VN."}, "notes": ["The spectrum is that of independent particles, without local fields or spin–orbit coupling. The free electrons' damping isn't calculated, but taken as 0.1 eV. The transitions between bands are smeared by 0.1 eV, and their lifetimes, which would smooth peaks and dips, are left out.", "A reflectance is a flat surface's at normal incidence, and the colour is that of its mirror reflection in daylight. They and ε are means over polarisations. The film is free-standing and has that mean ε, and the sunlight is AM1.5G. The sphere is far smaller than the wavelength, and a value for a range is a mean over photon energy.", "The lowest plasmon is taken as the first energy at which ε₁ rises through zero with an ε₂ under 2, or under 5 if that zero is sharp. The strongest peak of energy loss can lie far higher. Over 8 eV ε₁ often grazes zero, so the plasmon can be many eV wide, and another zero could have counted. Its energy hasn't been tested against measurement."], "values": {"unscreened_plasma_energy_of_free_electrons_eV": 4.2, "least_unscreened_plasma_energy_over_polarisations_eV": 3.46, "polarisation_of_plasmon_and_onset": "across c", "lowest_plasmon_eV": 10.98, "interband_onset_eV": null, "reflectance_percent": {"450 nm": 37, "550 nm": 50, "633 nm": 57, "650 nm": 58}, "permittivity_at_633_nm": {"ε1": -6.7, "ε2": 12}, "interband_ε2": {"0.5 eV": 21, "0.75 eV": 13, "1 eV": 21, "1.25 eV": 30, "1.5 eV": 19, "2 eV": 11, "3 eV": 6.4, "5 eV": 7.0}, "plasmonic_quality_−ε1/ε2_at_633_nm": 0.58, "colour_CIELAB": {"L*": 76, "a*": 3, "b*": 15, "C*": 15}, "sunlight_absorbed_by_an_opaque_piece_percent": 47, "daylight_through_a_10_nm_film_percent": 45, "width_of_hyperbolic_range_eV": 0.0, "absorption_of_a_small_sphere_in_water_um2_per_um3": {"400 to 700 nm": 26, "700 to 1350 nm": 7.0}, "mean_interband_ε2_from_800_to_2500_nm": 21}, "structure": {"cell": {"a": 4.606, "c": 18.535}, "sites": [["Ba", "3a", 0, 0, 0], ["Ir", "3a", 0, 0, 0.1793], ["In", "3a", 0, 0, 0.7954], ["Sn", "3a", 0, 0, 0.5439]], "relaxed_in": "r²SCAN", "starting_structure": "a calculated one from the Alexandria database"}, "ground_state": {"method": "r²SCAN", "program": "dft", "energy_above_hull_meV_per_atom": 90, "magnetic_order": "none"}, "notes_on_the_results": {"notes": ["The free electrons' plasma energy is 4.20 eV (4.5 across c and 3.5 along c). The plasmon is given for light polarised across c, where the crystal conducts best. That polarisation's ε₁ first rises through zero at 0.84 eV, but with an ε₂ of 20 that is too damped to count as a plasmon. The lowest zero that is sharp, or has little loss, is the plasmon at 10.98 eV.", "Up to 8 eV, the mean ε₂ of the transitions between bands has local peaks of 31 at 1.2 eV and 7.7 at 5.6 eV. For light polarised across c, the ε₂ of the transitions between bands is already over 1 at 0.3 eV, the lowest energy that is looked at, so no onset is given. A clear window, in which it stays under 1 just above the plasmon, is looked for only where the plasmon lies under 5 eV.", "At 633 nm, by axis, ε is −11 + 13i across c and 2.4 + 8.7i along c. Depending on the polarisation, it reflects 68% across c and 36% along c, a contrast of 33 points by the unrounded values.", "The absorption of a small sphere of it in water has no strong, clear peak between 0.5 and 5 eV. The sphere's plasmon needs ε₁ near −3.5 and a small ε₂.", "From 1.30 eV to 3.01 eV, ε₁ is negative for one polarisation and positive for another, and that is the widest of several such stretches. But to count as hyperbolic it has to be larger in size than ε₂ in both, and no such range is 0.05 eV wide. Within that stretch it comes nearest at 2.44 eV, where ε is −3.5 + 7.3i across c and 2.7 + 5.6i along c."]}, "run_times": {"this_property": ["r²SCAN single point with independent-particle optics (4 atoms, 675 k-points, 70 bands, k·p interpolation between the k-points): 83 s on 4 vCPUs (Intel Xeon)."]}}